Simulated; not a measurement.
{"formula": "C10H12Cl2CuN4O2", "space_group": "P-1", "property": "vacancy", "of": {"defect": "N vacancy", "charge": 0}, "method": {"name": "r²SCAN+rVV10 supercell, relaxed in a fixed cell", "program": "dft", "known_error": "In 25 pure metals the vacancy's energy was 0.3 eV from the measured one on average and up to 1.1 eV off, and five vacancies other than O's in compounds with a gap were 0.2 to 1.1 eV too low; no alloy or metallic compound was checked, and of magnetic compounds only two oxides, whose O vacancies were 0.3 and 0.9 eV too high."}, "notes": ["Only the neutral defect was calculated, though in a crystal with a gap a charged one may cost less.", "An element's sites are numbered in the order in which the structure lists them.", "The remaining notes are on the crystal's structure and ground state.", "r²SCAN binds monovalent Cu in oxides too weakly against divalent Cu and the metal, by about 0.1 eV for each Cu atom in our test against measurement. So it makes Cu₂O unstable against CuO and Cu, though the real one is stable. r²SCAN binds monovalent Cu in halides too weakly against divalent Cu and the metal, by 0.3 to 0.5 eV for each Cu atom in our tests against measurement. So it makes the real CuCl, CuBr and CuI unstable, and halides with less Cu too stable.", "Without a U, the gap in r²SCAN+rVV10 of a compound with moments on an open d shell can be several times too narrow.", "r²SCAN+rVV10 can choose the wrong magnetic order, or give one to a crystal that really has none."], "caution": "Some of these results are doubtful; see the notes after them.", "values": {"formation_energy_with_its_atom_put_in_its_element_eV": null, "element_as": null, "change_of_net_moment_muB": null}, "structure": {"cell": {"a": 7.881, "b": 8.044, "c": 11.317, "alpha": 73.57, "beta": 74.69, "gamma": 72.18}, "sites": [["Cu", "2i", 0.171, 0.2886, 0.2651], ["C", "2i", 0.0847, 0.1605, 0.697], ["C", "2i", 0.1353, 0.2335, 0.7762], ["C", "2i", 0.2011, 0.3496, 0.5227], ["C", "2i", 0.2219, 0.3716, 0.7231], ["C", "2i", 0.2592, 0.4301, 0.5938], ["C", "2i", 0.2606, 0.5554, 0.0301], ["C", "2i", 0.3116, 0.5881, 0.2127], ["C", "2i", 0.3173, 0.7093, 0.9626], ["C", "2i", 0.3717, 0.7419, 0.1519], ["C", "2i", 0.3745, 0.8031, 0.0238], ["O", "2i", 0.0198, 0.1445, 0.3908], ["O", "2i", 0.3401, 0.8032, 0.5664], ["N", "2i", 0.1152, 0.219, 0.5729], ["N", "2i", 0.221, 0.4057, 0.3905], ["N", "2i", 0.2584, 0.495, 0.1526], ["N", "2i", 0.2978, 0.5323, 0.3414], ["H", "2i", 0.0395, 0.1538, 0.4724], ["H", "2i", 0.0162, 0.0529, 0.7341], ["H", "2i", 0.1134, 0.8282, 0.6042], ["H", "2i", 0.1064, 0.1837, 0.8771], ["H", "2i", 0.213, 0.4786, -0.0129], ["H", "2i", 0.2612, 0.4336, 0.7818], ["H", "2i", 0.3275, 0.5363, 0.5497], ["H", "2i", 0.3154, 0.7549, 0.8633], ["H", "2i", 0.366, 0.8743, 0.4809], ["H", "2i", 0.3964, 0.8489, 0.6139], ["H", "2i", 0.4084, 0.8129, 0.2061], ["H", "2i", 0.4191, 0.9225, -0.0283], ["Cl", "2i", 0.0938, 0.2157, 0.1105], ["Cl", "2i", 0.4528, 0.0521, 0.3006]], "relaxed_in": "r²SCAN+rVV10", "starting_structure": "a measured one from the Crystallography Open Database"}, "ground_state": {"method": "r²SCAN+rVV10", "program": "dft", "energy_above_hull_meV_per_atom": 263, "magnetic_order": "antiferromagnetic", "kind_of_order_is_decided_in_this_method": false}, "notes_on_the_results": {"notes": ["Those differ slightly, which adds to the error of any difference between the runs, and can by itself fail a check.", "Its energy isn't settled. Of the 67 atoms over 5.0 Å away, it moves 2 by more than the 0.5 Å that is allowed. The largest such move is H's 1.71 Å, so the supercell may be too small for it, or the crystal unstable. With the atom put back, the supercell doesn't return to the crystal's state, but stays 1.37 eV above it. In a supercell of 124 atoms that repeats every 9.4 Å, the calculation gave −0.14 eV for the vacancy on N4, against N₂ molecules. Relaxed again without the vacancy, the supercell stays 1.37 eV above the undistorted crystal, so the vacancy is set against the undistorted one, with only 0.05 eV taken off for that. The cell's net moment changed by 1.00 μB. A lone vacancy's energy in this crystal may be very different, so nothing here counts as a value. A learned potential (PET-OMat) gave DFT its first guess.", "The remaining notes are on the crystal's structure and ground state.", "Its volume ends 6% smaller than in the measured structure from which it began. The calculation leaves out thermal and zero-point expansion.", "The magnetic order is undecided, since the lowest states are too close to rank with confidence."]}, "run_times": {"this_property": ["The learned potential PET-OMat, relaxations of a supercell with a vacancy (123 atoms, 4 defect positions): 5.6 min on 16 vCPUs (Intel Xeon).", "r²SCAN+rVV10 relaxation in a fixed cell, 5 runs (8 k-points, spin-polarised): from 71 s (123 atoms, 9 steps) to 3.4 min (123 atoms, 18 steps) on 16 vCPUs, summing to 13 min.", "r²SCAN+rVV10 relaxation in a fixed cell (123 atoms, 8 k-points, spin-polarised, 19 steps): 34 min on 16 vCPUs (AMD EPYC).", "r²SCAN+rVV10 single point, 6 runs (spin-polarised): from 31 s (62 atoms, 16 k-points) to 1.8 min (123 atoms, 8 k-points) on 16 vCPUs, summing to 5.7 min.", "Together these used 16 vCPU-hours.", "Its runs, timed or not, include those on the perfect crystal, but not any shared ones behind its element's energy."]}}